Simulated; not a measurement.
{"formula": "Pd5Pt6Ag", "space_group": "Immm", "property": "electric field gradients and quadrupole couplings", "method": {"name": "r²SCAN", "program": "dft", "known_error": "In our tests on 74 crystals, none a known magnet or with a U, 83 quadrupole couplings lay typically 10% from the measured ones, but small ones can be far off, and in four salts with nearly degenerate d orbitals Fe's Mössbauer splittings were mostly 1.6 to 3 times too large."}, "notes": ["Spin–orbit coupling is left out, which can move the gradients at and beside Pt. In our tests it moved some heavy elements' by next to nothing, and Bi's in Bi₂Se₃ by over half.", "The gradients are those of the magnetic state, whose order, uneven filling of the orbitals or slight distortion can give a site a gradient or an asymmetry that the structure's symmetry forbids."], "caution": "Some of these results are doubtful; see the notes after them.", "structure": {"cell": {"a": 3.919, "b": 7.956, "c": 11.727}, "sites": [["Pd", "2a", 0, 0, 0], ["Pd", "4i", 0, 0, 0.3354], ["Pd", "4j", 0.5, 0, 0.1677], ["Pt", "4h", 0, 0.2555, 0.5], ["Pt", "8l", 0, 0.247, 0.1677], ["Ag", "2d", 0.5, 0, 0.5]], "relaxed_in": "r²SCAN", "starting_structure": "a calculated one from the Alexandria database"}, "values": {"sites": null}, "ground_state": {"method": "r²SCAN", "program": "dft", "energy_above_hull_meV_per_atom": 24, "magnetic_order": "ferromagnetic", "kind_of_order_is_decided_in_this_method": false}, "notes_on_the_results": {"notes": ["The gradients are for atoms at rest. Vzz is the tensor's principal value of largest size, in 10²¹ V/m², and η its asymmetry. A site's number counts its element's sites in the structure's order. None is given as a value, since a gradient at Pt didn't settle.", "At Pt1, Vzz = +2.06 along c and η = 0.54. A coarser mesh of k-points changes it by 19%.", "The gradient at Pt2 didn't settle, since its Vzz of about −0.78 changes by 0.36 on a coarser mesh of k-points.", "By Löwdin's projections, Pt1's d orbitals hold 8.99 electrons, and dxy + dx²−y² − (dxz + dyz)/2 − dz² is +0.09, with z along the axis of Vzz. These counts move charge from anions to cations, so they compare only between sites with like neighbours, and to about 0.03 electron. A positive imbalance makes Vzz more positive, but uneven p orbitals, which aren't counted, often outweigh it.", "Vzz at other sites: Pd1 +1.58, Pd2 +2.40, Pd3 +2.54, Ag +0.23. Vzz at Ag is unsure, since it changes much with the k-points.", "At another element's site that isn't called unsure, a coarser mesh of k-points may change the gradient by up to a quarter, or by 0.04 × 10²¹ V/m² where it is small.", "The remaining notes are on the crystal's structure and ground state.", "The magnetic order is undecided, since the lowest states are too close to rank with confidence. DFT often gives a metal weak moments that the real one lacks, so this one's may not be real."]}, "run_times": {"this_property": ["r²SCAN single point with electric field gradients, 2 runs (12 atoms, spin-polarised, 800 eV cutoff): 1.8 min (540 k-points) and 3.3 min (1,080 k-points) on 16 vCPUs (AMD EPYC).", "r²SCAN single point (12 atoms, 540 k-points, spin-polarised): 71 s on 16 vCPUs (AMD EPYC).", "Together these used 99 vCPU-minutes."]}}